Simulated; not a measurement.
{"formula": "MgHfSb", "space_group": "P4/nmm", "property": "plasma frequency and Fermi velocity", "method": {"name": "r²SCAN", "program": "The DFT code and BoltzTraP2 26.3.1", "known_error": "In our tests on 28 metals, its plasma frequencies missed the measured ones by 13% in the median and were mostly too high, most of all in the magnets Fe and FeSn, at 1.7 and 2.6 times the measured."}, "notes": ["BoltzTraP2 interpolated the bands from 147 irreducible k-points. The sums over the Fermi surface are at 300 K, without spin–orbit coupling. The plasma frequency is Drude's, unscreened. All electrons are taken to have one mean free path λ, which isn't calculated. Correlations that make electrons heavier are left out."], "values": {"plasma_frequency_eV": 3.18, "rms_fermi_velocity_1e5_m_per_s": 6.14, "resistivity_times_mean_free_path_1e-16_ohm_m2": 30.8, "lowest_plasma_frequency_eV": 1.12, "highest_plasma_frequency_eV": 3.82, "resistivity_times_mean_free_path_along_best_axis_1e-16_ohm_m2": 21.6, "resistivity_times_mean_free_path_along_worst_axis_1e-16_ohm_m2": 221}, "structure": {"origin_choice": 2, "cell": {"a": 4.293, "c": 7.395}, "sites": [["Mg", "2c", 0.25, 0.25, 0.3206], ["Hf", "2a", 0.75, 0.25, 0], ["Sb", "2c", 0.25, 0.25, 0.7116]], "relaxed_in": "r²SCAN", "starting_structure": "a calculated one from the Open Quantum Materials Database"}, "ground_state": {"method": "r²SCAN", "program": "dft", "energy_above_hull_meV_per_atom": 0, "magnetic_order": "none"}, "notes_on_the_results": {"notes": ["The plasma frequency is 3.82 eV in the ab plane and 1.12 along c, with a root mean square of 3.18. On their own k-mesh, these sums have 0.23 states per eV and atom at the Fermi level.", "The resistivity times λ is 21.6 × 10⁻¹⁶ Ω m² in the ab plane and 221 along c, with a harmonic mean of 30.8."]}, "run_times": {"this_property": ["r²SCAN single point with band energies, 2 runs (6 atoms, 384 k-points): 17 s (bands at 65 k-points) and 19 s (bands at 147 k-points) on 4 vCPUs (AMD EPYC).", "r²SCAN single point with band energies (6 atoms, 384 k-points, bands at 320 k-points): 6 s on 16 vCPUs (AMD EPYC).", "BoltzTraP2, band interpolation and Boltzmann transport, 2 runs (6 atoms, 4 bands): 4 s (65 irreducible k-points) and 4 s (147 irreducible k-points) on 4 vCPUs (AMD EPYC).", "Together these used 4.5 vCPU-minutes."]}}